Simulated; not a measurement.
{"material": "amorphous Al₂Sr₂O₅ on monolayer WS₂", "family": "amorphous insulators on monolayer channels", "design": {"channel": "WS2", "host": "Sr", "guest": "Al", "share": 0.5, "nitrogen": 0}, "what": "one periodic stack of amorphous Al₂Sr₂O₅ and monolayer WS₂, with two interfaces", "formula": "Al28Sr28W12H8O74S24", "method": "A stack is periodic, with one perfect trigonal prismatic sheet of 12 formula units between the two faces of a film of the insulator. The film was melted and quenched alone by the learned potential PET-MAD, with every mass set to 25 u, and four hydrogens on each face, which extra anions balance (two H₂O in an oxide). Restraints kept it within 21 Å, the anions apart, and each hydrogen on an anion near its face. That potential, with D3's dispersion, laid the sheet on the film and set the stack's height. Then r²SCAN+rVV10 relaxed its atoms for up to about eight steps at Γ, and r²SCAN at one other k-point lined up the sheet and the film's middle by the potentials at their atoms. The insulator's edges are medians over 6 cells of the glass alone, which PET-MAD quenched and r²SCAN relaxed. They are from PBE0 with 1/ε∞ of exact exchange, in one snapshot of PET-MAD's zero-point and 300 K vibrations. The sheet is cut from the 2H crystal, as r²SCAN+rVV10 relaxes that. Its edges are the free sheet's in HSE06, each moved as spin–orbit coupling moves r²SCAN's. The code is our DFT code, but for the crystal, the spin–orbit shifts and the glass's ε∞, which are VASP's.", "check_against_measurements": {"summary": "This method failed its check, against 20 barriers for holes by photoemission on MoS₂ and WS₂ of one or more layers. A change of insulator was 1.31 eV off (root mean square), where 0.5 was allowed and predicting no change gives 1.28. The values were 1.0 eV off, and the worst, one each of TiO₂ and ZnO, 2.5 eV. Three changes of channel on silica were 0.95 eV off, against 0.57. Six conduction edges by internal photoemission were from 0.4 eV too low to 1.4 eV too high. These figures are from before hydrogen was tethered to the anions in the melt. The channel's gap, which the barrier for electrons subtracts, is unchecked, as are the density, the permittivity and the bonds.", "properties": {}}, "caveats": ["The barriers rest on the dipoles of the film's faces, which the potential and the assumed amount of hydrogen set, and the standard errors leave that out. The potential feels no long-range field, and nothing keeps a film unpolarised. So a stack's barriers are for the film's middle, between faces whose own can differ by 2 eV. An insulator that is grown on a sheet may meet it quite differently, and its screening of the sheet's gap isn't included.", "A stack has a gap if r²SCAN gives it over 0.3 eV at its one k-point. The others are averaged in, and the mean is unsound if they are the majority.", "By our own rule, a cell is partly crystallised if its cations' strongest Bragg peak is over half a perfect crystal's. Glassy ones have 0.15 to 0.4 of it, and some lie between.", "The hybrid's gaps of these glasses can miss those of real films by about 2 eV either way. Silica's is 9.9 eV against a measured 8.9 (Afanas'ev and Stesmans, 2000).", "The quick quench leaves defects in some films, such as molecules of water, or silicon with under four anions."], "against_photoemission": "This very pair wasn't compared. In the check's Al₂O₃ on monolayer WS₂, the barrier for holes is 0.32 eV above one group's measured value. This design may miss by another amount.", "this_stack": {"electron_barrier_ev": 3.339, "hole_barrier_ev": 0.715, "r2scan_gap_at_one_k_point_ev": 1.107}, "mean_of_all_stacks": {"electron_barrier_ev": 3.237, "hole_barrier_ev": 0.817, "percent_with_a_gap": 100.0}, "partly_crystallised": false, "strongest_bragg_peak_of_the_cations": 0.222, "closest_pair_across_without_hydrogen": {"atoms": "S–O", "angstrom": 2.89}, "hydrogens_on_no_anion": 0, "oxygens_with_two_or_more_hydrogens": 0, "quench_ps": 14.7, "structure_from_learned_potential": {"lattice_angstrom": [[10.97, 0.0, 0.0], [-5.485, 9.5, 0.0], [0.0, 0.0, 27.287]], "sites_fractional": [["W", 0.1607, 0.6457, 0.0504], ["S", 0.8266, 0.3135, 0.9931], ["S", 0.8258, 0.3128, 0.1078], ["W", 0.3279, 0.9793, 0.0503], ["S", 0.9922, 0.6453, 0.9938], ["S", 0.9942, 0.6448, 0.1074], ["W", 0.1598, 0.1477, 0.0512], ["S", 0.8264, 0.8104, 0.9949], ["S", 0.8259, 0.8132, 0.1076], ["W", 0.3262, 0.4793, 0.0501], ["S", 0.9939, 0.1467, 0.9939], ["S", 0.9924, 0.1468, 0.1084], ["W", 0.4935, 0.8126, 0.0503], ["S", 0.1592, 0.4791, 0.993], ["S", 0.1601, 0.4798, 0.1077], ["W", 0.4916, 0.3119, 0.0496], ["S", 0.1591, 0.979, 0.9947], ["S", 0.1603, 0.9796, 0.1077], ["W", 0.6585, 0.6445, 0.0508], ["S", 0.3248, 0.3118, 0.9928], ["S", 0.3275, 0.3141, 0.1077], ["W", 0.8268, 0.9803, 0.0509], ["S", 0.4944, 0.6462, 0.9929], ["S", 0.4926, 0.6458, 0.1077], ["W", 0.6599, 0.1463, 0.0502], ["S", 0.3267, 0.8123, 0.9931], ["S", 0.3269, 0.813, 0.1077], ["W", 0.8251, 0.4782, 0.0507], ["S", 0.4928, 0.1452, 0.9924], ["S", 0.4937, 0.1476, 0.107], ["W", 0.9928, 0.8114, 0.0512], ["S", 0.6597, 0.4796, 0.9931], ["S", 0.6568, 0.4766, 0.1071], ["W", 0.993, 0.313, 0.0506], ["S", 0.6605, 0.9795, 0.9931], ["S", 0.6594, 0.98, 0.1078], ["O", 0.0992, 0.4838, 0.8679], ["Al", 0.7102, 0.4884, 0.2365], ["O", 0.9117, 0.0475, 0.659], ["O", 0.5558, 0.2259, 0.6588], ["Sr", 0.2939, 0.6782, 0.6912], ["O", 0.6701, 0.8736, 0.6028], ["Al", 0.11, 0.8814, 0.7805], ["Al", 0.6043, 0.9385, 0.7693], ["O", 0.8164, 0.6275, 0.1957], ["O", 0.2081, 0.2491, 0.7334], ["Al", 0.4441, 0.8685, 0.4261], ["Al", 0.1729, 0.3877, 0.7422], ["Sr", 0.0968, 0.1745, 0.2928], ["Sr", 0.7893, 0.3687, 0.5141], ["O", 0.485, 0.6509, 0.6682], ["O", 0.8463, 0.7566, 0.621], ["Sr", 0.1524, 0.2283, 0.6417], ["Al", 0.8488, 0.9192, 0.6135], ["Sr", 0.984, 0.4342, 0.6236], ["O", 0.4475, 0.7074, 0.4103], ["Al", 0.4433, 0.6496, 0.3496], ["Sr", 0.7195, 0.7848, 0.8419], ["O", 0.6067, 0.7574, 0.3245], ["O", 0.8268, 0.1909, 0.4725], ["O", 0.3807, 0.7062, 0.5813], ["Al", 0.1452, 0.1617, 0.4112], ["O", 0.9626, 0.8547, 0.8155], ["O", 0.9237, 0.9849, 0.5545], ["O", 0.0887, 0.7356, 0.3142], ["O", 0.4029, 0.4719, 0.3417], ["O", 0.6876, 0.5578, 0.8179], ["O", 0.1042, 0.7169, 0.7744], ["Sr", 0.0745, 0.3266, 0.4855], ["Al", 0.6586, 0.3626, 0.7014], ["Al", 0.0343, 0.3827, 0.3668], ["O", 0.8446, 0.6299, 0.3813], ["O", 0.3772, 0.2367, 0.2795], ["Sr", 0.3361, 0.2747, 0.8117], ["O", 0.1244, 0.4174, 0.6848], ["O", 0.1864, 0.3928, 0.5719], ["O", 0.5918, 0.0223, 0.4037], ["Sr", 0.809, 0.7258, 0.5247], ["O", 0.1218, 0.308, 0.3983], ["Sr", 0.5528, 0.5932, 0.7396], ["Sr", 0.4531, 0.1151, 0.3566], ["Al", 0.6394, 0.3808, 0.8124], ["O", 0.7898, 0.3604, 0.8122], ["Sr", 0.7948, 0.2648, 0.281], ["O", 0.3617, 0.5416, 0.4972], ["O", 0.2993, 0.8489, 0.3901], ["O", 0.062, 0.3936, 0.3021], ["O", 0.5268, 0.2703, 0.8567], ["O", 0.2129, 0.6432, 0.2256], ["O", 0.5516, 0.3199, 0.7541], ["O", 0.4716, 0.9178, 0.727], ["O", 0.1503, 0.7861, 0.8864], ["Al", 0.6319, 0.272, 0.5999], ["Al", 0.4546, 0.389, 0.3859], ["Al", 0.5247, 0.7004, 0.6086], ["Al", 0.8452, 0.2954, 0.7632], ["O", 0.8124, 0.5595, 0.4707], ["Sr", 0.3632, 0.0713, 0.722], ["O", 0.1138, 0.5718, 0.5231], ["O", 0.6552, 0.2906, 0.4373], ["O", 0.3128, 0.6628, 0.3156], ["O", 0.579, 0.5812, 0.5838], ["O", 0.8694, 0.9573, 0.8999], ["O", 0.0152, 0.3224, 0.7817], ["Al", 0.7073, 0.5796, 0.623], ["O", 0.0989, 0.9313, 0.72], ["Al", 0.6901, 0.7306, 0.2743], ["Al", 0.0372, 0.3052, 0.8471], ["Al", 0.9029, 0.6533, 0.321], ["O", 0.546, 0.5081, 0.434], ["O", 0.2593, 0.0243, 0.8058], ["O", 0.85, 0.2687, 0.3695], ["Al", 0.4221, 0.4161, 0.2801], ["Al", 0.7108, 0.4769, 0.4156], ["Sr", 0.6778, 0.9855, 0.5233], ["O", 0.6734, 0.8327, 0.2271], ["O", 0.339, 0.0137, 0.2102], ["Sr", 0.3976, 0.1099, 0.4816], ["O", 0.7565, 0.4612, 0.5979], ["O", 0.6668, 0.7848, 0.4742], ["Sr", 0.6861, 0.0558, 0.6652], ["Al", 0.4673, 0.1683, 0.2442], ["Sr", 0.3931, 0.3637, 0.5444], ["O", 0.6906, 0.5306, 0.6846], ["Sr", 0.2926, 0.7226, 0.8234], ["O", 0.8866, 0.1144, 0.2423], ["Sr", 0.2226, 0.8188, 0.5695], ["O", 0.7442, 0.2027, 0.5909], ["O", 0.0986, 0.5546, 0.3887], ["O", 0.1177, 0.6831, 0.6387], ["O", 0.3282, 0.2182, 0.4036], ["O", 0.8232, 0.3712, 0.7086], ["Al", 0.1977, 0.7035, 0.3513], ["O", 0.2862, 0.4244, 0.2516], ["O", 0.5379, 0.2479, 0.5459], ["O", 0.7458, 0.1129, 0.7563], ["O", 0.8717, 0.193, 0.8746], ["O", 0.5969, 0.3847, 0.361], ["O", 0.618, 0.3128, 0.22], ["Sr", 0.1103, 0.0031, 0.8824], ["Al", 0.263, 0.5636, 0.5452], ["O", 0.4213, 0.9047, 0.4868], ["O", 0.692, 0.8423, 0.7598], ["Sr", 0.4522, 0.8498, 0.2398], ["O", 0.8438, 0.5139, 0.2775], ["Sr", 0.0624, 0.693, 0.4516], ["Al", 0.0899, 0.0282, 0.5291], ["O", 0.5309, 0.0789, 0.28], ["O", 0.0791, 0.8686, 0.5099], ["O", 0.1382, 0.2284, 0.8559], ["Al", 0.7358, 0.1895, 0.4194], ["O", 0.5921, 0.5444, 0.259], ["O", 0.0366, 0.034, 0.3701], ["O", 0.23, 0.1176, 0.5699], ["O", 0.1341, 0.1401, 0.4762], ["Sr", 0.8075, 0.8436, 0.386], ["Sr", 0.9641, 0.695, 0.6934], ["O", 0.3113, 0.5397, 0.7697], ["O", 0.5452, 0.902, 0.8308], ["Sr", 0.6242, 0.1274, 0.872], ["Sr", 0.0666, 0.7394, 0.2249], ["Al", 0.2068, 0.5224, 0.2677], ["Sr", 0.9515, 0.0337, 0.7473], ["O", 0.8566, 0.7733, 0.2945], ["Al", 0.5071, 0.6369, 0.459], ["Sr", 0.9374, 0.6094, 0.8411], ["H", 0.752, 0.9308, 0.2293], ["H", 0.9095, 0.1354, 0.208], ["H", 0.3215, 0.029, 0.1768], ["H", 0.774, 0.6683, 0.1758], ["H", 0.8759, 0.1078, 0.8845], ["H", 0.8322, 0.9578, 0.9316], ["H", 0.1124, 0.4904, 0.9029], ["H", 0.166, 0.7632, 0.9189]]}, "structure_after_r2scan": {"lattice_angstrom": [[10.97, 0.0, 0.0], [-5.485, 9.5, 0.0], [0.0, 0.0, 27.287]], "sites_fractional": [["W", 0.156, 0.6245, 0.0524], ["S", 0.8225, 0.2926, 0.9947], ["S", 0.8208, 0.2909, 0.1102], ["W", 0.3231, 0.958, 0.0518], ["S", 0.9876, 0.6232, 0.995], ["S", 0.9894, 0.6238, 0.1096], ["W", 0.1552, 0.1261, 0.0526], ["S", 0.8209, 0.7889, 0.9952], ["S", 0.8215, 0.7931, 0.109], ["W", 0.3217, 0.4578, 0.0524], ["S", 0.9901, 0.1276, 0.9951], ["S", 0.9882, 0.1252, 0.1101], ["W", 0.4889, 0.7911, 0.0524], ["S", 0.1552, 0.4579, 0.9949], ["S", 0.1559, 0.4586, 0.1104], ["W", 0.4879, 0.2909, 0.0513], ["S", 0.1544, 0.9581, 0.9955], ["S", 0.1551, 0.9576, 0.1093], ["W", 0.6543, 0.6234, 0.0525], ["S", 0.3207, 0.2913, 0.9943], ["S", 0.3229, 0.2916, 0.1099], ["W", 0.8224, 0.959, 0.0519], ["S", 0.4883, 0.6242, 0.9948], ["S", 0.4881, 0.6243, 0.1102], ["W", 0.6555, 0.1252, 0.0518], ["S", 0.3227, 0.7907, 0.9947], ["S", 0.3229, 0.7921, 0.11], ["W", 0.8205, 0.4574, 0.0526], ["S", 0.4887, 0.1242, 0.9937], ["S", 0.4896, 0.1257, 0.1089], ["W", 0.9873, 0.7898, 0.0524], ["S", 0.6553, 0.4581, 0.9942], ["S", 0.652, 0.4553, 0.1093], ["W", 0.9887, 0.2925, 0.0527], ["S", 0.6548, 0.9578, 0.9945], ["S", 0.6556, 0.959, 0.1096], ["O", 0.096, 0.4882, 0.8671], ["Al", 0.7094, 0.4881, 0.2362], ["O", 0.9168, 0.0565, 0.6584], ["O", 0.5571, 0.2363, 0.6584], ["Sr", 0.2927, 0.6827, 0.6907], ["O", 0.6719, 0.8815, 0.6046], ["Al", 0.1192, 0.8908, 0.78], ["Al", 0.6023, 0.9389, 0.7669], ["O", 0.8138, 0.6207, 0.1922], ["O", 0.2107, 0.2554, 0.734], ["Al", 0.448, 0.8746, 0.4251], ["Al", 0.173, 0.3922, 0.7425], ["Sr", 0.0974, 0.1787, 0.2954], ["Sr", 0.784, 0.3707, 0.5128], ["O", 0.4783, 0.6479, 0.667], ["O", 0.8505, 0.765, 0.6202], ["Sr", 0.1581, 0.238, 0.6415], ["Al", 0.8512, 0.927, 0.6132], ["Sr", 0.9869, 0.4386, 0.622], ["O", 0.4509, 0.7127, 0.4089], ["Al", 0.4416, 0.6529, 0.3484], ["Sr", 0.727, 0.7986, 0.8381], ["O", 0.6008, 0.7627, 0.32], ["O", 0.8287, 0.1976, 0.4722], ["O", 0.3854, 0.7161, 0.5799], ["Al", 0.144, 0.166, 0.4111], ["O", 0.9716, 0.8667, 0.8146], ["O", 0.9225, 0.9899, 0.5536], ["O", 0.0865, 0.7388, 0.3146], ["O", 0.403, 0.4766, 0.3402], ["O", 0.6944, 0.5733, 0.8169], ["O", 0.1092, 0.7248, 0.7747], ["Sr", 0.0774, 0.3362, 0.4847], ["Al", 0.6624, 0.3717, 0.701], ["Al", 0.0352, 0.3881, 0.366], ["O", 0.8393, 0.636, 0.38], ["O", 0.3758, 0.2416, 0.2788], ["Sr", 0.3395, 0.2836, 0.8115], ["O", 0.1224, 0.4212, 0.6855], ["O", 0.1883, 0.4029, 0.572], ["O", 0.5988, 0.0245, 0.4022], ["Sr", 0.8116, 0.7312, 0.5237], ["O", 0.123, 0.313, 0.3968], ["Sr", 0.555, 0.6009, 0.7382], ["Sr", 0.4614, 0.1246, 0.3584], ["Al", 0.6457, 0.3969, 0.8121], ["O", 0.7972, 0.3771, 0.8115], ["Sr", 0.7955, 0.266, 0.2811], ["O", 0.3628, 0.5473, 0.4963], ["O", 0.3035, 0.8548, 0.3888], ["O", 0.0623, 0.3971, 0.3012], ["O", 0.535, 0.2854, 0.8568], ["O", 0.2121, 0.6483, 0.2246], ["O", 0.5571, 0.3321, 0.7542], ["O", 0.4736, 0.9229, 0.7242], ["O", 0.152, 0.793, 0.8891], ["Al", 0.6322, 0.2785, 0.5993], ["Al", 0.4527, 0.3926, 0.3849], ["Al", 0.5261, 0.7077, 0.6087], ["Al", 0.8474, 0.3044, 0.7634], ["O", 0.8129, 0.5633, 0.4693], ["Sr", 0.3705, 0.0821, 0.7215], ["O", 0.1187, 0.5825, 0.5223], ["O", 0.6543, 0.2927, 0.435], ["O", 0.3098, 0.6655, 0.315], ["O", 0.5835, 0.5914, 0.583], ["O", 0.8732, 0.9535, 0.9026], ["O", 0.014, 0.3227, 0.782], ["Al", 0.7111, 0.5877, 0.6222], ["O", 0.1088, 0.9409, 0.7196], ["Al", 0.6892, 0.7331, 0.2722], ["Al", 0.0381, 0.3095, 0.8475], ["Al", 0.9003, 0.6563, 0.3206], ["O", 0.5455, 0.5122, 0.4329], ["O", 0.2679, 0.0329, 0.8062], ["O", 0.8513, 0.2742, 0.3686], ["Al", 0.4218, 0.4208, 0.2786], ["Al", 0.7093, 0.4811, 0.4144], ["Sr", 0.6783, 0.9909, 0.5237], ["O", 0.6761, 0.8324, 0.2231], ["O", 0.3332, 0.0131, 0.213], ["Sr", 0.3855, 0.109, 0.483], ["O", 0.757, 0.4675, 0.5967], ["O", 0.668, 0.7894, 0.4736], ["Sr", 0.6931, 0.0671, 0.6655], ["Al", 0.4654, 0.1707, 0.2451], ["Sr", 0.396, 0.3726, 0.545], ["O", 0.6962, 0.5401, 0.6841], ["Sr", 0.2923, 0.7198, 0.8231], ["O", 0.8846, 0.1107, 0.2439], ["Sr", 0.2226, 0.822, 0.5686], ["O", 0.7433, 0.2077, 0.5907], ["O", 0.0978, 0.5591, 0.3884], ["O", 0.1181, 0.6868, 0.6377], ["O", 0.3263, 0.2212, 0.4023], ["O", 0.8229, 0.3715, 0.7076], ["Al", 0.197, 0.708, 0.3514], ["O", 0.2891, 0.4332, 0.2495], ["O", 0.5361, 0.2523, 0.5455], ["O", 0.732, 0.1223, 0.7636], ["O", 0.8741, 0.1968, 0.8768], ["O", 0.5957, 0.3899, 0.3597], ["O", 0.615, 0.313, 0.2186], ["Sr", 0.1155, 0.0098, 0.8814], ["Al", 0.2666, 0.5725, 0.5444], ["O", 0.424, 0.9119, 0.4854], ["O", 0.7006, 0.8556, 0.7546], ["Sr", 0.456, 0.852, 0.2462], ["O", 0.8434, 0.5156, 0.2772], ["Sr", 0.0636, 0.6987, 0.4519], ["Al", 0.0898, 0.0362, 0.529], ["O", 0.5323, 0.0841, 0.2805], ["O", 0.0841, 0.8794, 0.5089], ["O", 0.1429, 0.2375, 0.8582], ["Al", 0.7382, 0.1935, 0.4189], ["O", 0.5927, 0.5472, 0.257], ["O", 0.0315, 0.0366, 0.371], ["O", 0.2297, 0.1268, 0.5696], ["O", 0.1352, 0.1482, 0.4761], ["Sr", 0.8012, 0.8484, 0.3859], ["Sr", 0.9686, 0.7055, 0.6923], ["O", 0.3112, 0.5431, 0.7705], ["O", 0.5434, 0.8926, 0.8281], ["Sr", 0.6309, 0.1341, 0.8569], ["Sr", 0.0652, 0.7435, 0.227], ["Al", 0.2057, 0.5263, 0.2666], ["Sr", 0.9603, 0.0405, 0.7455], ["O", 0.8559, 0.7742, 0.291], ["Al", 0.5082, 0.6417, 0.4583], ["Sr", 0.9424, 0.6227, 0.8411], ["H", 0.7531, 0.9313, 0.2268], ["H", 0.9131, 0.1373, 0.2104], ["H", 0.3044, 0.027, 0.1812], ["H", 0.7739, 0.678, 0.1828], ["H", 0.8795, 0.1127, 0.8864], ["H", 0.8265, 0.9553, 0.9319], ["H", 0.1068, 0.4976, 0.9021], ["H", 0.1763, 0.7722, 0.9206]]}, "definitions": "The barrier for holes is the channel's valence edge less the insulator's, and that for electrons is the insulator's conduction edge less the channel's. By our own rule, the glass's valence edge passes over one filled level for every 20 anions, which in oxides usually puts it 0.2 to 0.7 eV under the highest, and with nitrogen can put it further. Its conduction edge passes over up to as many empty levels that are spread over fewer than ten atoms.", "run_times": ["r²SCAN and HSE06 on the channel in our DFT code, 2 runs (3 to 12 atoms): 22 to 28 s each on 16 vCPUs (AMD EPYC, Intel Xeon).", "melt, quench and vibrations of the glass with PET-MAD, 6 runs (108 atoms): 1,453 to 2,055 s each on 4 vCPUs (AMD EPYC).", "r²SCAN relaxation of the glass in our DFT code, 6 runs (108 atoms): 130 to 742 s each on 16 vCPUs (AMD EPYC).", "levels of the glass in our DFT code, once with HSE06 and twice with dielectric-dependent PBE0, 6 runs (108 atoms): 203 to 327 s each on 16 vCPUs (AMD EPYC).", "melt and quench of the film with PET-MAD, 16 runs (138 atoms): 808 to 5,448 s each on 4 vCPUs (AMD EPYC, Intel Xeon).", "relaxation of the sheet on the film with PET-MAD and D3, 16 runs (174 atoms): 375 to 2,332 s each on 4 vCPUs (AMD EPYC).", "r²SCAN+rVV10 relaxation of the stack in our DFT code, 16 runs (174 atoms): 80 to 173 s each on 16 vCPUs (AMD EPYC)."]}